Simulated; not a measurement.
{"formula": "ZrAgSn", "space_group": "P6_3mc", "property": "optical response and colour of a metal", "method": {"name": "r²SCAN", "program": "dft", "known_error": "In our tests on 21 metals, its reflectance near 633 nm missed the measured one by 4 percentage points in the median, but by 19 to 28 in copper, TiN and AuAl₂, and in an earlier test by 38 in VN."}, "notes": ["The spectrum is that of independent particles, without local fields or spin–orbit coupling. The free electrons' damping isn't calculated, but taken as 0.1 eV. The transitions between bands are smeared by 0.1 eV, and their lifetimes, which would smooth peaks and dips, are left out.", "A reflectance is a flat surface's at normal incidence, and the colour is that of its mirror reflection in daylight. They and ε are means over polarisations. The film is free-standing and has that mean ε, and the sunlight is AM1.5G. The sphere is far smaller than the wavelength, and a value for a range is a mean over photon energy.", "r²SCAN puts the filled d bands of Ag too high, so any transitions from them begin too low, in a true metal by some tenths of an eV.", "The lowest plasmon is taken as the first energy at which ε₁ rises through zero with an ε₂ under 2, or under 5 if that zero is sharp. The strongest peak of energy loss can lie far higher. Over 8 eV ε₁ often grazes zero, so the plasmon can be many eV wide, and another zero could have counted. Its energy hasn't been tested against measurement."], "caution": "The crystal's structure or ground state is in some doubt; see the notes after the results.", "values": {"unscreened_plasma_energy_of_free_electrons_eV": 2.86, "least_unscreened_plasma_energy_over_polarisations_eV": 1.81, "polarisation_of_plasmon_and_onset": "along c", "lowest_plasmon_eV": 13.83, "interband_onset_eV": null, "reflectance_percent": {"450 nm": 47, "550 nm": 48, "633 nm": 48, "650 nm": 48}, "permittivity_at_633_nm": {"ε1": 5.5, "ε2": 17}, "interband_ε2": {"0.5 eV": 29, "0.75 eV": 28, "1 eV": 33, "1.25 eV": 28, "1.5 eV": 23, "2 eV": 17, "3 eV": 15, "5 eV": 11}, "colour_CIELAB": {"L*": 75, "a*": -1, "b*": 0, "C*": 1}, "sunlight_absorbed_by_an_opaque_piece_percent": 48, "daylight_through_a_10_nm_film_percent": 25, "width_of_hyperbolic_range_eV": 0.0, "absorption_of_a_small_sphere_in_water_um2_per_um3": {"400 to 700 nm": 13, "700 to 1350 nm": 4.9}, "mean_interband_ε2_from_800_to_2500_nm": 28}, "structure": {"cell": {"a": 4.69, "c": 6.524}, "sites": [["Zr", "2a", 0, 0, 0], ["Ag", "2b", "1/3", "2/3", 0.2208], ["Sn", "2b", "1/3", "2/3", 0.7586]], "relaxed_in": "r²SCAN", "starting_structure": "a guess, made by putting other elements into a known structure and scaling its cell"}, "ground_state": {"method": "r²SCAN", "program": "dft", "energy_above_hull_meV_per_atom": 96, "magnetic_order": "none"}, "notes_on_the_results": {"notes": ["The free electrons' plasma energy is 2.86 eV (1.8 across c and 4.3 along c). The plasmon is given for light polarised along c, where the crystal conducts best. That polarisation's ε₁ first rises through zero at 0.67 eV, but with an ε₂ of 23 that is too damped to count as a plasmon. The lowest zero that is sharp, or has little loss, is the plasmon at 13.83 eV.", "Up to 8 eV, the mean ε₂ of the transitions between bands has a local peak of 33 at 1.0 eV. For light polarised along c, the ε₂ of the transitions between bands is already over 1 at 0.3 eV, the lowest energy that is looked at, so no onset is given. A clear window, in which it stays under 1 just above the plasmon, is looked for only where the plasmon lies under 5 eV.", "At 633 nm, depending on the polarisation, it reflects 46% across c and 50% along c, a contrast of 4 points.", "The absorption of a small sphere of it in water has no strong, clear peak between 0.5 and 5 eV, but rises to 52 μm² per μm³ by 5 eV. The sphere's plasmon needs ε₁ near −3.5 and a small ε₂.", "From 4.20 eV to 4.86 eV, ε₁ is negative for one polarisation and positive for another, and that is the widest of several such stretches. But to count as hyperbolic it has to be larger in size than ε₂ in both, and no such range is 0.05 eV wide. Within that stretch it comes nearest at 4.40 eV, where ε is −4.7 + 12i across c and 1.7 + 11i along c.", "The remaining notes are on the crystal's structure and ground state.", "Another structure of this formula, one built by analogy with a form of ZrCuSn, in space group Pnma, lies 6 meV per atom below the crystal."]}, "run_times": {"this_property": ["r²SCAN single point with independent-particle optics (6 atoms, 567 k-points, 92 bands, k·p interpolation between the k-points): 2.0 min on 4 vCPUs (Intel Xeon)."]}}